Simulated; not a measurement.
{"formula": "Cu7Ag", "space_group": "P4/mmm", "property": "optical response and colour of a metal", "method": {"name": "r²SCAN", "program": "dft", "known_error": "In our tests on 21 metals, its reflectance near 633 nm missed the measured one by 4 percentage points in the median, but by 19 to 28 in copper, TiN and AuAl₂, and in an earlier test by 38 in VN."}, "notes": ["The spectrum is that of independent particles, without local fields or spin–orbit coupling. The free electrons' damping isn't calculated, but taken as 0.1 eV. The transitions between bands are smeared by 0.1 eV, and their lifetimes, which would smooth peaks and dips, are left out.", "A reflectance is a flat surface's at normal incidence, and the colour is that of its mirror reflection in daylight. They and ε are means over polarisations. The film is free-standing and has that mean ε, and the sunlight is AM1.5G. The sphere is far smaller than the wavelength, and a value for a range is a mean over photon energy.", "r²SCAN puts the filled d bands of Cu too high, so any transitions from them begin too low, in a true metal by some tenths of an eV.", "The lowest plasmon is taken as the first energy at which ε₁ rises through zero with an ε₂ under 2, or under 5 if that zero is sharp."], "structure": {"cell": {"a": 2.639, "c": 14.022}, "sites": [["Cu", "1a", 0, 0, 0], ["Cu", "2g", 0, 0, 0.238], ["Cu", "2h", 0.5, 0.5, 0.119], ["Cu", "2h", 0.5, 0.5, 0.3568], ["Ag", "1b", 0, 0, 0.5]], "relaxed_in": "r²SCAN", "starting_structure": "a calculated one from the Open Quantum Materials Database"}, "values": {"unscreened_plasma_energy_of_free_electrons_eV": 8.73, "least_unscreened_plasma_energy_over_polarisations_eV": 8.44, "polarisation_of_plasmon_and_onset": "none, as they are those of the mean ε", "lowest_plasmon_eV": null, "interband_onset_eV": null, "reflectance_percent": {"450 nm": 59, "550 nm": 67, "633 nm": 73, "650 nm": 75}, "permittivity_at_633_nm": {"ε1": -11, "ε2": 7.8}, "interband_ε2": {"0.5 eV": 23, "0.75 eV": 5.2, "1 eV": 2.0, "1.25 eV": 1.0, "1.5 eV": 0.68, "2 eV": 7.1, "3 eV": 6.3, "5 eV": 6.5}, "plasmonic_quality_−ε1/ε2_at_633_nm": 1.4, "colour_CIELAB": {"L*": 86, "a*": 1, "b*": 7, "C*": 7}, "sunlight_absorbed_by_an_opaque_piece_percent": 19, "daylight_through_a_10_nm_film_percent": 40, "width_of_hyperbolic_range_eV": 0.0, "absorption_of_a_small_sphere_in_water_um2_per_um3": {"400 to 700 nm": 28, "700 to 1350 nm": 1.2}, "mean_interband_ε2_from_800_to_2500_nm": 4.2}, "ground_state": {"method": "r²SCAN", "program": "dft", "energy_above_hull_meV_per_atom": 50, "magnetic_order": "none"}, "notes_on_the_results": {"notes": ["The DFT code found the electrons' ground state again for the spectrum, with its own PAW datasets, at the structure that an earlier build had relaxed. The spectrum's ε₁ includes, at each photon energy, the part from the empty bands above those that are summed, and from the atoms' cores where their datasets allow that.", "The free electrons' plasma energy is 8.73 eV (8.9 across c and 8.4 along c). The mean ε₁ first rises through zero at 8.82 eV, but with an ε₂ of 2.3 that is too damped to count as a plasmon. With such a loss a zero counts only if its width is under a fifth of its energy, and this one's width is more than that energy. The mean ε has no plasmon up to 20 eV.", "Up to 8 eV, the mean ε₂ of the transitions between bands has local peaks of 7.5 at 2.2 eV and 6.6 at 4.9 eV. It is already over 1 at 0.3 eV, the lowest energy that is looked at, so no onset is given. But it falls under 1 higher up. Counting only energies below 5 eV, it stays there longest from 1.25 eV, and that stretch ends at 1.59 eV.", "At 633 nm, depending on the polarisation, it reflects 74% across c and 71% along c, a contrast of 3 points.", "Between 0.5 and 5 eV, a small sphere of it in water absorbs with its most prominent peak at 3.84 eV, where its cross-section for each volume is 73 μm² per μm³ and ε is −2.0 + 5.0i for the polarisation that absorbs most. The sphere's plasmon needs ε₁ near −3.5 and a small ε₂.", "From 4.23 eV to 4.34 eV, ε₁ is negative for one polarisation and positive for another. But to count as hyperbolic it has to be larger in size than ε₂ in both, and no such range is 0.05 eV wide. Within that stretch it comes nearest at 4.28 eV, where ε is 0.06 + 5.6i across c and −0.36 + 5.6i along c."]}, "run_times": {"this_property": ["r²SCAN single point with independent-particle optics (8 atoms, 576 k-points, 32 empty bands, k·p interpolation between 288 of the k-points): 49 s on 16 vCPUs (Intel Xeon)."]}}